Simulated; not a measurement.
{"formula": "Ca4Rh7Bi6", "space_group": "Im-3m", "property": "electric field gradients and quadrupole couplings", "method": {"name": "r²SCAN", "program": "dft", "known_error": "In our tests on 74 crystals, 83 quadrupole couplings of various elements lay typically 10% from the measured ones, and within 25% four times in five, though small ones can be far off."}, "notes": ["The gradients are for atoms at rest. Vzz is the tensor's principal value of largest size. A coupling is the size of eQVzz/h, for the isotope's tabulated quadrupole moment Q (Stone, IAEA, INDC(NDS)-0833, 2021, and for Bi arXiv:2503.19488). A site's number counts its element's sites in the structure's order. The gradients are calculated with harder PAW data than usual, which can change the gradients at elements other than Bi by about a tenth.", "Spin–orbit coupling is left out, which can move the gradients at and beside Bi. In our tests it moved some heavy elements' by next to nothing, and Bi's in Bi₂Se₃ by over half."], "caution": "Some of these results are doubtful; see the notes after them.", "structure": {"cell": {"a": 8.947}, "sites": [["Ca", "8c", 0.25, 0.25, 0.25], ["Rh", "2a", 0, 0, 0], ["Rh", "12d", 0.25, 0, 0.5], ["Bi", "12e", 0.3166, 0, 0]], "relaxed_in": "r²SCAN", "starting_structure": "a calculated one from the Alexandria database"}, "values": {"sites": {"Ca": {"Vzz_1e21_V_per_m2": 4.46, "asymmetry": 0.0, "isotope": "43Ca", "quadrupole_coupling_size_MHz": 4.4, "highest_NQR_line_MHz": 0.943}, "Rh1": {"Vzz_1e21_V_per_m2": 0.0}, "Rh2": {"Vzz_1e21_V_per_m2": 2.62, "asymmetry": 0.0}, "Bi": {"Vzz_1e21_V_per_m2": 13.4, "asymmetry": 0.0, "Vzz_axis": "along ⟨100⟩ (towards a neighbouring Rh)", "isotope": "209Bi", "quadrupole_coupling_size_MHz": 136, "highest_NQR_line_MHz": 22.7}}}, "ground_state": {"method": "r²SCAN", "program": "dft", "energy_above_hull_meV_per_atom": 0, "magnetic_order": "none"}, "notes_on_the_results": {"notes": ["Among the atoms of Bi, Vzz lies along 3 different directions.", "By Löwdin's projections, Bi's p orbital along the axis of Vzz holds 1.08 electrons, and the two across it 1.17 each on average. These counts move charge from anions to cations, so they compare only between sites with like neighbours, and to about 0.03 electron. In our tests an imbalance of under 0.2 electron followed the gradient poorly.", "At Ca and Rh2, a coarser mesh of k-points may change the gradient by up to a quarter, or by 0.04 × 10²¹ V/m² where it is small."]}, "run_times": {"this_property": ["r²SCAN single point with electric field gradients (17 atoms, 500 k-points, 800 eV cutoff): 26 s on 16 vCPUs (AMD EPYC).", "r²SCAN single point with electric field gradients (17 atoms, 7×7×7 k-mesh, 800 eV cutoff): 63 s on 4 vCPUs (AMD EPYC).", "r²SCAN single point (17 atoms, 7×7×7 k-mesh): 27 s on 4 vCPUs (AMD EPYC).", "Together these used 13 vCPU-minutes."]}}